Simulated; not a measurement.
{"formula": "Ti10GaSb6", "space_group": "P-31m", "property": "orbital make-up of the electronic states", "method": {"name": "r²SCAN, with Löwdin's projections of the states", "program": "our DFT code", "known_error": "In our tests on 61 crystals, our DFT code and VASP agreed within 0.05 eV on a centre and 1 point on a share nine times in ten, but another choice of orbitals often changes a share by 10 to 60% of itself, and typically moves a centre by 0.1 eV, or by 0.3 for an early metal's d and 0.7 for a metal's p."}, "notes": ["Our DFT code projects the states on free atoms' orbitals, made orthogonal by Löwdin's method, and our own script averages over energy, so counts and shares are approximate.", "A shell's centre is the mean energy of the middle 80% of its filled states, over all its element's atoms, and its marks are the means around their 10% and 90% points. Its count includes its share of the bonds, so a formally empty shell has one too.", "Energies are from the Fermi level, and states are counted down to −17 eV. A shell may have gaps between its marks, so its centre is a mean and needn't be a level. Weight in a distant band can pull a mark far out, and the centre too.", "Densities of states are of both spins, and are converged to about 5%, except beside narrow peaks and in dips. Those at the Fermi level are averaged over about 0.1 eV, so beside a steep edge they take in its tail.", "The rest of the states lies in shells that aren't named, such as most elements' outer s, or in no orbital, as between the atoms. Most metals' empty p shells aren't projected on, so their neighbours' counts and shares take in part of that weight.", "These states are calculated without spin–orbit coupling, which would split Sb 5p."], "values": {"filled_shells": {"Ti 3d": {"electrons_per_atom": 3.1, "centre_eV": -1.67, "lower_mark_eV": -5.0, "upper_mark_eV": -0.3}, "Ga 4s": {"electrons_per_atom": 1.3, "centre_eV": -6.68, "lower_mark_eV": -7.9, "upper_mark_eV": -3.8}, "Ga 4p": {"electrons_per_atom": 2.5, "centre_eV": -2.57, "lower_mark_eV": -7.3, "upper_mark_eV": -0.7}, "Sb 5s": {"electrons_per_atom": 1.5, "centre_eV": -10.6, "lower_mark_eV": -11.8, "upper_mark_eV": -7.5}, "Sb 5p": {"electrons_per_atom": 3.7, "centre_eV": -4.03, "lower_mark_eV": -6.1, "upper_mark_eV": -2.2}}, "states_at_the_fermi_level_per_eV_per_atom": 0.65, "mean_states_per_eV_per_atom_in_ranges_from_the_fermi_level": {"−1.5 to 0 eV": 0.83, "−0.3 to 0 eV": 0.71, "0 to 0.3 eV": 0.64, "0 to 1.5 eV": 1.03}, "shares_at_the_fermi_level_percent": {"Ti 3d": 89, "Sb 5p": 4, "Ga 4p": 1, "the rest": 6}, "states_at_the_fermi_level_per_eV_per_atom_of_its_element": {"Ti 3d": 0.98, "Ga 4s": 0.007, "Ga 4p": 0.086, "Sb 5s": 0.007, "Sb 5p": 0.072}}, "structure": {"cell": {"a": 8.091, "c": 5.5}, "sites": [["Ti", "2c", "1/3", "2/3", 0], ["Ti", "2d", "1/3", "2/3", 0.5], ["Ti", "6k", 0.2615, 0, 0.2634], ["Ga", "1a", 0, 0, 0], ["Sb", "6k", 0.3855, 0, 0.7521]], "relaxed_in": "r²SCAN", "starting_structure": "a calculated one from the Alexandria database"}, "ground_state": {"method": "r²SCAN", "program": "our DFT code", "energy_above_hull_meV_per_atom": 6, "magnetic_order": "none"}, "notes_on_the_results": {"notes": ["Within 1.5 eV of the Fermi level the density of states, per eV and atom and averaged over about 0.1 eV, is highest (1.80) at +1.15 eV. Within 1.5 eV of the Fermi level it is lowest (0.63) at −0.40 eV."]}, "run_times": {"this_property": ["Our DFT code, r²SCAN single point with density of states (17 atoms, 175 k-points, 1,200-point k-mesh for the density of states): 53 s on 16 vCPUs (Intel Xeon)."]}}